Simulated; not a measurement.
{"formula": "Sc3RuRh2", "space_group": "P4/mmm", "property": "orbital make-up of the electronic states", "method": {"name": "r²SCAN, with Löwdin's projections of the states", "program": "our DFT code", "known_error": "In our tests on 61 crystals, our DFT code and VASP agreed within 0.05 eV on a centre and 1 point on a share nine times in ten, but another choice of orbitals often changes a share by 10 to 60% of itself, and typically moves a centre by 0.1 eV, or by 0.3 for an early metal's d and 0.7 for a metal's p."}, "notes": ["Our DFT code projects the states on free atoms' orbitals, made orthogonal by Löwdin's method, and our own script averages over energy, so counts and shares are approximate.", "A shell's centre is the mean energy of the middle 80% of its filled states, over all its element's atoms, and its marks are the means around their 10% and 90% points. Its count includes its share of the bonds, so a formally empty shell has one too.", "Energies are from the Fermi level, and states are counted down to −12 eV, or −17 for Sc 3d. A shell may have gaps between its marks, so its centre is a mean and needn't be a level. Weight in a distant band can pull a mark far out, and the centre too.", "Densities of states are of both spins, and are converged to about 5%, except beside narrow peaks and in dips. Those at the Fermi level are averaged over about 0.1 eV, so beside a steep edge they take in its tail.", "The rest of the states lies in shells that aren't named, such as most elements' outer s, or in no orbital, as between the atoms. Most metals' empty p shells aren't projected on, so their neighbours' counts and shares take in part of that weight.", "The d shell of Sc is wide enough to take in part of the neighbours' states, so its weight in the filled states and at the Fermi level can be too high."], "structure": {"cell": {"a": 3.205, "c": 9.596}, "sites": [["Sc", "1a", 0, 0, 0], ["Sc", "2g", 0, 0, 0.3376], ["Ru", "1d", 0.5, 0.5, 0.5], ["Rh", "2h", 0.5, 0.5, 0.165]], "relaxed_in": "r²SCAN", "starting_structure": "a calculated one from the Alexandria database"}, "values": {"filled_shells": {"Sc 3d": {"electrons_per_atom": 1.8, "centre_eV": -2.19, "lower_mark_eV": -3.7, "upper_mark_eV": -0.5}, "Ru 4d": {"electrons_per_atom": 7.6, "centre_eV": -1.82, "lower_mark_eV": -3.2, "upper_mark_eV": -0.8}, "Rh 4d": {"electrons_per_atom": 8.4, "centre_eV": -2.55, "lower_mark_eV": -3.7, "upper_mark_eV": -1.3}}, "states_at_the_fermi_level_per_eV_per_atom": 0.38, "mean_states_per_eV_per_atom_in_ranges_from_the_fermi_level": {"−1.5 to 0 eV": 0.88, "−0.3 to 0 eV": 0.46, "0 to 0.3 eV": 0.29, "0 to 1.5 eV": 0.41}, "shares_at_the_fermi_level_percent": {"Sc 3d": 41, "Rh 4d": 19, "Ru 4d": 10, "the rest": 29}, "states_at_the_fermi_level_per_eV_per_atom_of_its_element": {"Sc 3d": 0.31, "Ru 4d": 0.24, "Rh 4d": 0.22}}, "ground_state": {"method": "r²SCAN", "program": "our DFT code", "energy_above_hull_meV_per_atom": 1, "magnetic_order": "none"}, "notes_on_the_results": {"notes": ["Within 1.5 eV of the Fermi level the density of states, per eV and atom and averaged over about 0.1 eV, is highest (1.49) at −1.45 eV. Within 1.5 eV of the Fermi level it is lowest (0.20) at +0.50 eV."]}, "run_times": {"this_property": ["Our DFT code, r²SCAN single point with density of states (6 atoms, 484 k-points, 2,800-point k-mesh for the density of states): 29 s on 4 vCPUs (AMD EPYC)."]}}